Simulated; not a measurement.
{"formula": "Hg3S2", "space_group": "Fdd2", "property": "band gap", "method": {"name": "HSE06, without phonons or spin–orbit coupling, but for the values that name the coupling", "program": "dft", "known_error": "In our tests on 150 semiconductors to which it gave 1 to 4 eV, HSE06 missed the measured gap by 0.3 eV on average, and was up to about 1 eV too narrow in ionic ones."}, "notes": ["HSE06's band edges were sought on its k-mesh, at points where the ground state's bands lie at or near their edges, and where its own levels pointed to a narrower gap. So a place that symmetry doesn't fix is usually taken from those bands, and is only rough.", "The change that spin–orbit coupling makes to the gap is from HSE06 made self-consistent with it.", "In our tests on 16 gaps under 4 eV, HSE06 with the coupling was 0.2 eV narrower than measured on average, and it can be 1 eV narrower in an ionic crystal.", "Coordinates of k are in the reciprocal axes of the conventional cell."], "structure": {"cell": {"a": 12.245, "b": 12.781, "c": 6.795}, "sites": [["Hg", "8a", 0, 0, 0], ["Hg", "16b", 0.0523, 0.139, 0.4689], ["S", "16b", 0.0856, 0.2499, 0.839]], "relaxed_in": "r²SCAN+rVV10", "starting_structure": "a calculated one from the Alexandria database"}, "values": {"band_gap_eV": 2.04, "gap_type": "direct", "valence_top_at": "near k = (0.05, 0, 0.77)", "conduction_bottom_at": "near k = (0.05, 0, 0.77)", "least_direct_gap_eV": 2.04, "band_gap_with_spin_orbit_eV": 1.98, "least_direct_gap_with_spin_orbit_eV": 1.98}, "ground_state": {"method": "r²SCAN+rVV10", "program": "dft", "energy_above_hull_meV_per_atom": 94, "band_gap_eV": 1.67, "band_gap_with_spin_orbit_eV": 1.61, "magnetic_order": "none"}, "run_times": {"this_property": ["HSE06 single point with band energies, 2 runs (10 atoms): 20 s (3×3×3 k-mesh, bands at 3 k-points) and 29 s (45 k-points, bands at 5 k-points) on 16 vCPUs (Intel Xeon).", "HSE06+SOC single point with band energies (10 atoms, 3×3×3 k-mesh, bands at 3 k-points): 2.8 min on 32 vCPUs (Intel Xeon).", "Together these used 1.7 vCPU-hours."]}}